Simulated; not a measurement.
{"subject": "Segregation of Cu in place of Si to the Σ5 (310)[001] symmetric tilt boundary of CoSi2 (fluorite)", "series": ["Guests in place of Si at the Σ5 (310)[001] symmetric tilt boundary of CoSi2 (fluorite), in which the guest changes", "Cu in place of Si at the grain boundaries of CoSi2 (fluorite), in which the boundary changes"], "method": "Plane-wave PAW r²SCAN, at a cutoff of 510 eV, with no spin–orbit coupling, zero-point energy or entropy. The periodic cell has 174 sites and one guest for every 0.89 nm² of the boundary, 8.4 Å from its images. Its size is fixed, and its second boundary, whose atoms are held, is 12.4 Å away. The learned potential PET-MAD proposed forms at the boundary from 142 starts. r²SCAN relaxed 9 of those forms, mostly the likeliest to be lowest. The perfect crystal, in a cell of 96 sites, was searched likewise. Throughout, the perfect crystal included, the guest replaces one Si atom. It may prefer another sort of site, which isn't compared here. A guest beside a vacancy wasn't tried, and a large one may lie lower there. Relaxations ran to 0.015 eV/Å, looser than the program's default, on 4 k-points with a Gaussian smearing of 0.25 eV. Each energy is a single point on 26 k-points, at a smearing of 0.15 eV, with a search for lower electronic states, extrapolated to no smearing. In those the program solves a few k-points and interpolates to the rest, which isn't its default, and the search's trials take a coarser mesh. The other cells' meshes are about as dense. The other methods are such single points on r²SCAN's lowest structures, scaled to their own volume of CoSi2: PBEsol (390 eV, lengths × 0.9993) and RPBE (390 eV, lengths × 1.0144). Neighbours are an element's atoms up to 1.25 times as far as its nearest. A segregation energy is a form's energy less that of the guest's lowest form in the perfect crystal, so a negative one means that the boundary binds it. Whether the guest would dissolve or precipitate isn't tested.", "known_errors": "In our tests on 6 cases in conducting compounds, twice the area moved the lowest segregation energy by 0.03 eV on average (3% of the mean size, and at most 0.05 eV), and the change in the work of separation by 0.02 eV on average (2% of the mean size, and at most 0.03 eV). Harder searches on other potentials found a form over 0.05 eV lower, in the bulk or at the boundary, in 1 of 20 random cases, and on the faces in 1 of 20. The wider cells were of NiAl, RuAl and TiN, the searches were in those, ZrN and TaN, and neither had a silicide or an antisite. ", "lab_check": "Too few measurements could be compared to pass or fail our segregation energies in conducting compounds. Against the only one, a loosely measured free energy in NiAl, r²SCAN bound the guest too strongly, by 438% of the measured size.", "clean_boundary": {"method": "r²SCAN", "crystal": "fluorite", "sigma": 5, "disorientation_deg": 36.87, "energy_J_m2": 1.29, "excess_volume_A": 0.22, "work_of_separation_J_m2": 3.41, "roomiest_hole_radius_A": 2.49, "roomiest_hole_radius_in_the_bulk_A": 2.3, "repeat_in_coincidence_cells": 2, "found_by": "A search of 6,984 trials on interatomic potentials, ranked by the learned PET-MAD, varied the grains' slide, the boundary's number of atoms and its repeat, at the crystal's composition. r²SCAN relaxed the lowest candidates, and this is the lowest of those that ended soundly, or the simplest that ties with it. Another form lies within 3% of its energy."}, "in_the_perfect_crystal": [{"form": "in place of Si", "r²SCAN": {"site_without_the_guest": {"neighbours": "4 Co at a mean 2.30 Å and 6 Si at a mean 2.66 Å", "Voronoi_volume_A3": 13.5}, "guest_to_neighbours_A": {"Co": [2.33, 2.33, 2.33, 2.33], "Si": [2.67, 2.67, 2.67, 2.67, 2.67, 2.67]}, "guest_Voronoi_volume_A3": 13.8, "largest_move_of_the_host_A": 0.03, "guest_Bader_charge_e": 0.09}}], "at_the_boundary": [{"form": "in place of Si, 1.0 Å from the plane (the roomiest site)", "such_places_per_nm2": 1.12, "r²SCAN": {"site_without_the_guest": {"neighbours": "1 Co at a mean 2.18 Å and 6 Si at a mean 2.53 Å", "Voronoi_volume_A3": 15.0}, "guest_to_neighbours_A": {"Co": [2.37], "Si": [2.37, 2.39, 2.43, 2.44, 2.55, 2.58]}, "guest_Voronoi_volume_A3": 14.7, "largest_move_of_the_host_A": 0.14, "guest_Bader_charge_e": -0.28, "segregation_energy_eV": -1.27}}, {"form": "in place of Si, on the plane", "such_places_per_nm2": 1.12, "r²SCAN": {"site_without_the_guest": {"neighbours": "3 Co at a mean 2.26 Å and 5 Si at a mean 2.59 Å", "Voronoi_volume_A3": 13.5}, "guest_off_that_site_A": 0.39, "guest_to_neighbours_A": {"Co": [2.41, 2.47, 2.57], "Si": [2.43, 2.52, 2.53, 2.61, 2.78, 3.03]}, "guest_Voronoi_volume_A3": 14.2, "largest_move_of_the_host_A": 0.35, "guest_Bader_charge_e": 0.09, "segregation_energy_eV": -1.13}}, {"form": "in place of Si, 1.2 Å from the plane", "such_places_per_nm2": 1.12, "r²SCAN": {"site_without_the_guest": {"neighbours": "3 Co at a mean 2.29 Å and 6 Si at a mean 2.58 Å", "Voronoi_volume_A3": 13.5}, "guest_to_neighbours_A": {"Co": [2.36, 2.5, 2.55], "Si": [2.37, 2.45, 2.47, 2.54, 2.55, 2.58]}, "guest_Voronoi_volume_A3": 13.5, "largest_move_of_the_host_A": 0.22, "guest_Bader_charge_e": -0.1, "segregation_energy_eV": -0.84}}, {"form": "in place of Si, 2.0 Å from the plane", "such_places_per_nm2": 1.12, "r²SCAN": {"site_without_the_guest": {"neighbours": "4 Co at a mean 2.39 Å and 6 Si at a mean 2.62 Å", "Voronoi_volume_A3": 13.7}, "guest_to_neighbours_A": {"Si": [2.3, 2.52, 2.52, 2.62, 2.68, 2.69], "Co": [2.42, 2.44, 2.56, 2.69]}, "guest_Voronoi_volume_A3": 13.8, "largest_move_of_the_host_A": 0.19, "guest_Bader_charge_e": -0.02, "segregation_energy_eV": -0.66}}, {"form": "in place of Si, 2.0 Å from the plane", "such_places_per_nm2": 1.12, "r²SCAN": {"site_without_the_guest": {"neighbours": "4 Co at a mean 2.37 Å and 6 Si at a mean 2.60 Å", "Voronoi_volume_A3": 13.4}, "guest_to_neighbours_A": {"Si": [2.33, 2.48, 2.48, 2.56, 2.59, 2.65], "Co": [2.44, 2.47, 2.59, 2.61]}, "guest_Voronoi_volume_A3": 13.4, "largest_move_of_the_host_A": 0.25, "guest_Bader_charge_e": -0.02, "segregation_energy_eV": -0.63}}, {"form": "in place of Si, 1.1 Å from the plane", "such_places_per_nm2": 1.12, "r²SCAN": {"site_without_the_guest": {"neighbours": "4 Co at a mean 2.36 Å and 6 Si at a mean 2.64 Å", "Voronoi_volume_A3": 13.5}, "guest_to_neighbours_A": {"Si": [2.36, 2.51, 2.52, 2.55, 2.57, 2.62], "Co": [2.41, 2.55, 2.62]}, "guest_Voronoi_volume_A3": 14.2, "largest_move_of_the_host_A": 1.57, "guest_Bader_charge_e": -0.08, "segregation_energy_eV": -0.6}}, {"form": "in place of Si, 1.3 Å from the plane (the tightest site)", "such_places_per_nm2": 1.12, "r²SCAN": {"site_without_the_guest": {"neighbours": "4 Co at a mean 2.26 Å and 5 Si at a mean 2.59 Å", "Voronoi_volume_A3": 12.8}, "guest_to_neighbours_A": {"Co": [2.32, 2.36, 2.4, 2.48], "Si": [2.41, 2.42, 2.44, 2.59, 2.9]}, "guest_Voronoi_volume_A3": 13.3, "largest_move_of_the_host_A": 0.18, "guest_Bader_charge_e": -0.1, "segregation_energy_eV": -0.27}}], "lowest_form": {"segregation_energy_eV": {"r²SCAN": -1.27, "PBEsol": -1.15, "RPBE": -1.04}, "agreement": "The methods agree on the sign. In r²SCAN, PBEsol and RPBE the boundary binds the guest. They span 0.23 eV, or 18% of the largest."}, "cohesion": {"method": "The cell is parted at a weak cut, though not the weakest, by 13 Å of vacuum, with a dipole correction, and relaxed. The change in the work of separation is the guest's energy on the faces less that in its lowest form at the boundary (Rice and Wang's measure), so a positive one strengthens it and a negative one embrittles it. This is ideal brittle parting, with no plasticity, and it matters only as far as the guest gathers there. r²SCAN relaxed 4 of the potential's forms on the faces.", "lab_check": "Too few measurements could be compared to pass or fail our changes to cohesion in conducting compounds. r²SCAN had the right sign for 0 of 2 guests that mechanical tests find to strengthen NiAl's boundaries, or for 2 of 2 with the guest left where the cut finds it. No other compound was checked.", "doubts": ["Some of these results are doubtful; see the notes after them."], "with_the_guest_in_its_lowest_form_on_or_just_under_either_face": {"form": "in place of Si, 0.4 Å beneath the outermost plane of a face that ends in Co and Si, though open to the vacuum", "r²SCAN": {"site_without_the_guest": {"neighbours": "4 Si at a mean 2.47 Å"}, "guest_off_that_site_A": 0.4, "guest_to_neighbours_A": {"Si": [2.32, 2.33, 2.33, 2.35]}, "largest_move_of_the_host_A": 0.14, "guest_Bader_charge_e": -0.3, "change_in_work_function_eV": -0.21, "segregation_energy_eV": -1.54}, "change_in_work_of_separation_eV_per_guest": {"r²SCAN": -0.27, "PBEsol": -0.35, "RPBE": -0.37}, "at_this_coverage": {"r²SCAN": {"J_m2": -0.05, "percent_of_the_clean_work": -1.4}}, "agreement": "The methods agree on the sign. In r²SCAN, PBEsol and RPBE it lowers the work of this parting, which may not be the easiest. They span 0.10 eV, or 27% of the largest."}, "with_the_guest_left_where_that_cut_finds_it": "the same form", "notes_on_the_results": {"doubts": ["In r²SCAN and RPBE, on the faces, the cell without the guest is magnetic, which may be an artefact.", "So its faces are metastable, and the value of a guest that disturbs them is unsure by up to about 0.6 eV."]}}, "structure": {"about": "The lowest form at the boundary, relaxed in r²SCAN, in Å, from the guest outwards. The boundary is normal to z.", "cell": [[10.631, 0.0, 0.0], [0.0, 8.405, 0.0], [0.0, 0.0, 24.816]], "atoms": "Cu 0.00 0.00 0.00; Co 0.00 0.61 -2.29; Si -1.32 -1.75 0.92; Si -1.33 0.84 1.80; Si 1.44 -1.72 0.93; Si 1.49 0.83 1.75; Si 1.80 1.48 -1.02; Si -1.72 1.63 -1.02; Co 0.09 3.07 -1.44; Si -1.26 -1.27 -2.89; Si 1.33 -1.26 -2.88; Si 3.44 -0.32 -1.07; Co -2.60 -2.33 -1.01; Co 2.64 -2.41 -0.96; Co -2.56 2.53 0.94; Si -3.58 -0.23 -1.04; Co 0.11 1.66 3.35; Co -2.60 -0.87 2.60; Co 0.10 -3.37 1.76; Co 2.89 2.46 0.82; Co 2.73 -0.88 2.64; Si -3.96 -1.61 0.92; Si -1.23 4.20 0.11; Si 1.40 4.15 0.11; Si 1.38 1.12 -4.01; Si -1.26 1.10 -4.07; Si -3.92 0.89 1.84; Si -1.27 3.36 2.61; Si -1.25 -0.01 4.27; Si -1.25 -2.53 3.44; Si 1.47 3.34 2.57; Si 4.07 -1.60 0.94; Si 1.41 -0.02 4.29; Si 1.41 -2.55 3.46; Si 4.05 0.85 1.97; Si -1.30 -3.76 -2.34; Co -3.97 2.05 -1.21; Si 1.42 -3.78 -2.34; Co -2.36 2.77 -3.06; Co 2.60 2.76 -2.99; Co 0.08 -2.94 -3.91; Si 4.30 2.19 -1.22; Si -3.95 -1.48 -3.07; Co 5.23 0.32 0.17; Si 4.04 -1.48 -3.11; Co 0.08 -1.69 5.12; Co -2.61 -0.60 -4.69; Co 2.68 -0.63 -4.71; Si -3.90 1.18 -3.80; Si 3.97 -4.05 0.13; Si -3.86 4.17 0.11; Si 3.98 1.13 -3.96; Co 5.25 0.27 -2.31; Si -1.24 2.49 5.07; Si -3.91 3.38 2.63; Si -3.93 -2.54 3.45; Si -3.91 -0.01 4.30; Si 1.42 2.50 5.08; Si 4.10 3.37 2.62; Si 4.09 -2.53 3.46; Si 4.07 -0.02 4.33; Si 3.95 -3.92 -2.27; Co 0.08 1.98 -5.68; Si -3.85 -4.11 -2.27; Si -1.21 3.68 -4.79; Si -1.28 -2.23 -5.61; Si 1.37 3.67 -4.78; Si 1.40 -2.26 -5.64; Co -5.24 -3.33 1.67; Co -5.23 1.71 3.54; Co -2.59 -4.20 4.30; Co -2.57 0.83 5.97; Si -1.28 0.26 -6.45; Co 2.76 4.19 4.28; Si 1.40 0.26 -6.45; Co 2.73 0.82 5.98; Si -1.25 -0.86 6.77; Si -3.89 2.54 5.18; Si -1.24 -3.37 5.97; Si 1.43 -0.89 6.80; Si 1.43 -3.38 5.97; Si 4.06 2.53 5.19; Si -3.85 3.59 -4.74; Si 4.00 3.59 -4.73; Si -3.94 -2.28 -5.55; Co -5.25 -3.20 -3.81; Si 4.07 -2.28 -5.58; Co 0.07 -1.42 -7.29; Si -3.92 0.26 -6.40; Co 0.07 3.31 6.75; Co -5.23 -1.70 5.16; Si 4.05 0.25 -6.40; Co -5.24 1.95 -5.53; Si -1.22 1.62 7.63; Si 1.36 1.60 7.61; Si -3.91 -0.84 6.83; Si -3.89 -3.37 6.02; Si -1.28 2.80 -7.32; Co -2.59 -3.93 -6.42; Si 1.41 2.81 -7.34; Si 4.07 -3.38 6.02; Si 4.09 -0.84 6.85; Co 2.73 -3.95 -6.43; Co -2.52 -2.49 7.71; Co 0.08 -0.19 8.51; Co 2.75 -2.52 7.72; Co -2.61 1.11 -8.14; Co 2.75 1.09 -8.12; Si -3.92 2.77 -7.23; Si -3.85 1.69 7.66; Si 4.05 2.76 -7.24; Si -1.26 -3.09 -8.11; Si 4.00 1.69 7.66; Si 1.40 -3.10 -8.13; Si -1.25 -0.55 -8.95; Co -5.25 -1.42 -7.26; Si 1.39 -0.57 -8.97; Co -5.24 3.34 6.89; Si 1.40 4.18 8.39; Si -3.92 -3.09 -8.09; Si -1.22 4.17 8.46; Si 4.06 -3.10 -8.11; Co 0.04 3.64 -9.02; Si -1.20 -1.85 9.53; Si -3.93 -0.58 -8.95; Si 1.43 -1.84 9.52; Si 4.08 -0.58 -8.96; Co 2.53 2.48 9.32; Co -2.47 2.50 9.40; Co -5.24 0.07 8.58; Si 1.42 1.95 -9.80; Si -1.32 1.97 -9.84; Si -3.81 4.16 8.45; Si -1.30 0.63 10.05; Si 1.48 0.62 10.06; Si -3.89 -1.64 9.30; Si 4.11 -1.64 9.33; Si 4.03 4.10 8.61; Co -2.55 -2.24 -9.78; Co 2.74 -2.25 -9.82; Co 0.05 0.30 -10.65; Si -3.94 1.92 -9.81; Si 4.06 1.91 -9.79; Si -3.82 0.79 10.13; Co 0.16 -3.67 10.25; Co -5.25 3.59 -8.90; Si 4.02 0.98 10.14; Co 0.06 2.18 10.92; Si 1.44 -3.97 -10.64; Si -1.30 -3.96 -10.68; Si -1.32 -1.32 -11.49; Si 1.50 -1.30 -11.50; Co -2.53 -0.71 11.43; Co 2.80 -0.77 11.39; Co -5.10 -3.39 10.09; Si -3.87 -3.96 -10.45; Co -5.24 0.22 -10.74; Si 4.05 -3.99 -10.58; Si -1.68 3.75 11.29; Si 1.88 3.59 11.34; Co 2.71 2.77 -11.49; Si -3.30 -2.81 11.34; Si -3.92 -1.53 -11.48; Co -2.72 2.85 -11.62; Si 4.12 -1.51 -11.49; Si 3.74 -2.89 11.37; Si -4.17 3.08 11.17; Co 4.12 3.23 11.19; Si -1.25 1.15 -12.31; Si 1.38 1.11 -12.31; Si 0.14 -3.00 12.32; Si -3.83 0.94 -12.28; Si 4.02 1.13 -12.30; Co -5.08 -3.45 -12.24"}, "run_times": ["relaxations with the learned potential PET-MAD, which propose the guest's sites, 3 runs (96 to 174 atoms): 56 to 1,091 s each on 16 vCPUs (AMD EPYC, Intel Xeon).", "r²SCAN relaxation, 15 runs (96 to 174 atoms): 70 to 978 s each on 8 vCPUs (AMD EPYC, Intel Xeon).", "r²SCAN single point, with a search for lower electronic states, in the DFT code, 2 runs (96 atoms): 477 to 558 s each on 8 vCPUs (AMD EPYC).", "PBEsol stresses of the perfect crystal, for its lattice, in the DFT code (3 atoms): 6 s on 16 vCPUs (AMD EPYC).", "PBEsol single point, with a search for lower electronic states, in the DFT code, 2 runs (96 atoms): 176 to 271 s each on 8 vCPUs (AMD EPYC).", "RPBE stresses of the perfect crystal, for its lattice, in the DFT code (3 atoms): 6 s on 16 vCPUs (AMD EPYC).", "RPBE single point, with a search for lower electronic states, in the DFT code, 2 runs (96 atoms): 163 to 265 s each on 8 vCPUs (AMD EPYC).", "r²SCAN single point, with a search for lower electronic states, in the DFT code, 2 runs (174 atoms): 43 to 143 s each on one H200.", "r²SCAN single point, with a search for lower electronic states, in the DFT code, 10 runs (174 atoms): 46 to 177 s each on one H100.", "PBEsol single point, with a search for lower electronic states, in the DFT code, 4 runs (174 atoms): 21 to 47 s each on one H100.", "RPBE single point, with a search for lower electronic states, in the DFT code, 4 runs (174 atoms): 22 to 54 s each on one H100.", "r²SCAN relaxation (174 atoms): 28 s on one H200.", "r²SCAN relaxation, 9 runs (174 atoms): 31 to 85 s each on one H100."]}